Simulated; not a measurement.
{"formula": "Mo2IrB2", "space_group": "Pnnm", "property": "surface energy and work function", "of": {"face": "(1 0 0)", "termination": "Mo, with IrB2 at 0.36 Å beneath it as cut"}, "method": {"name": "r²SCAN on a slab", "program": "dft", "known_error": "In our r²SCAN tests, work functions were 0.2 eV too low on average and up to 0.7 (37 faces of 16 crystals), and five elements' mean surface energies within 21% of measurement; compounds' are untested."}, "notes": ["The surface stress is rough: in our test on one face of a metal, it went from 0.8 to 1.9 N/m with the mesh and the thickness.", "The cut breaks 32.9 Mo–B (2.32 to 2.61 Å), 19.7 Mo–Ir (2.75 to 2.81 Å), 9.9 Mo–Mo (2.80 to 2.81 Å), 3.3 B–B (1.88 Å) and 3.3 Ir–Ir (2.74 Å) bonds per nm², for the two new faces together.", "The slab is bare and stoichiometric. A learned potential (PET-OMat) chose its cut and starting positions, from which r²SCAN relaxed it. A reconstruction may have been missed, and no other thickness was tried.", "The values leave out spin–orbit coupling."], "values": {"surface_energy_J_per_m2": 3.26, "work_function_eV": 4.59, "tensile_surface_stress_averaged_over_directions_N_per_m": 3.7, "outer_atoms_move_out_from_slab_middle_A": {"Mo": -0.13}}, "structure": {"cell": {"a": 7.352, "b": 9.397, "c": 3.239}, "sites": [["Mo", "4g", 0.0717, 0.1381, 0], ["Mo", "4g", 0.3108, 0.8686, 0], ["Ir", "4g", 0.1214, 0.6107, 0], ["B", "4g", 0.376, 0.2619, 0], ["B", "4g", 0.3829, 0.4598, 0]], "relaxed_in": "r²SCAN", "starting_structure": "a measured one from the Crystallography Open Database", "slab": {"atoms": 40, "thickness_A": 14.7, "surface_cell": {"a": 3.24, "b": 9.4, "gamma": 90.0}}}, "ground_state": {"method": "r²SCAN", "program": "dft", "energy_above_hull_meV_per_atom": 43, "magnetic_order": "none"}, "run_times": {"this_property": ["The learned potential PET-OMat, first guess at the structure, which DFT may not use (20 atoms): 13 s on 4 vCPUs (AMD EPYC).", "The learned potential PET-OMat, screening and relaxations of candidate slabs, 3 runs (at most 112 atoms): from 55 s (1 face) to 5.6 min (13 faces) on 16 vCPUs, summing to 7.9 min.", "r²SCAN relaxation in a fixed cell, 3 runs (cell with vacuum, 6 steps): from 43 s (40 atoms, 60 k-points) to 2.9 min (100 atoms, 16 k-points) on 16 vCPUs, summing to 4.9 min.", "r²SCAN single point, 5 runs: from 21 s (20 atoms, 952 k-points) to 2.4 min (100 atoms, 30 k-points, cell with vacuum) on 16 vCPUs, summing to 4.8 min.", "r²SCAN single point (20 atoms, 930 k-points): 4 s on one H100 GPU.", "Together these used 4.7 vCPU-hours and 4 s of an H100.", "These runs were for 3 cuts of its faces together."]}}